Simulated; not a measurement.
{"formula": "KCmSe2", "space_group": "R-3m", "property": "electric field gradients and quadrupole couplings", "method": {"name": "r²SCAN+rVV10", "program": "dft", "known_error": "In our tests on 74 crystals, none a known magnet or with a U, 83 quadrupole couplings lay typically 10% from the measured ones, but small ones can be far off, and in four salts with nearly degenerate d orbitals Fe's Mössbauer splittings were mostly 1.6 to 3 times too large."}, "notes": ["The gradients are for atoms at rest. Vzz is the tensor's principal value of largest size. A coupling is the size of eQVzz/h, for the isotope's tabulated quadrupole moment Q (Stone, IAEA, INDC(NDS)-0833, 2021).", "Spin–orbit coupling is left out, which can move the gradients at and beside Cm. In our tests it moved some heavy elements' by next to nothing, and Bi's in Bi₂Se₃ by over half.", "The gradients are those of the magnetic state, whose order, uneven filling of the orbitals or slight distortion can give a site a gradient or an asymmetry that the structure's symmetry forbids. Where it makes a site's atoms differ, the largest is given. An NQR line leaves out the hyperfine field of that order, which would split it.", "The remaining notes are on the crystal's structure and ground state.", "Nearly all the compounds of Cm from which the hull is built are copies of like elements' compounds, so a missing competing phase is likelier than usual.", "The gap in r²SCAN+rVV10 is typically 20 to 30% too narrow, by our tests.", "With spin–orbit coupling a gap in r²SCAN+rVV10 is usually too narrow, so it needn't be nearer the real one than the gap without.", "r²SCAN+rVV10 can choose the wrong magnetic order, or give one to a crystal that really has none."], "values": {"sites": {"K": {"Vzz_1e21_V_per_m2": -1.23, "asymmetry": 0.0, "Vzz_axis": "along c", "isotope": "39K", "quadrupole_coupling_size_MHz": 1.8, "highest_NQR_line_MHz": 0.898}, "Cm": {"Vzz_1e21_V_per_m2": null}, "Se": {"Vzz_1e21_V_per_m2": -0.06, "asymmetry": 0.41}}}, "structure": {"cell": {"a": 4.26, "c": 22.684}, "sites": [["K", "3a", 0, 0, 0], ["Cm", "3b", 0, 0, 0.5], ["Se", "6c", 0, 0, 0.2372]], "relaxed_in": "r²SCAN+rVV10", "starting_structure": "a guess, made by putting other elements into another crystal's structure, with its cell estimated from like compounds, by learned potentials and a fit to DFT's volumes"}, "ground_state": {"method": "r²SCAN+rVV10", "program": "dft", "energy_above_hull_meV_per_atom": 0, "magnetic_order": "antiferromagnetic"}, "notes_on_the_results": {"notes": ["In 10²¹ V/m², Vzz comes out as +6.98 (asymmetry 0.02) at Cm. That isn't given as a value, since the f shell may be partly filled, and this calculation can't be relied on for which of its orbitals are filled."]}, "run_times": {"this_property": ["r²SCAN+rVV10 single point with electric field gradients (16 atoms, 128 k-points, spin-polarised): 55 s on 16 vCPUs (Intel Xeon)."]}}